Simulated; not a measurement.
{"formula": "Sr2NiAs2", "space_group": "C2/m", "property": "orbital make-up of the electronic states", "method": {"name": "r²SCAN, with Löwdin's projections of the states", "program": "our DFT code", "known_error": "In our tests on 61 crystals, our DFT code and VASP agreed within 0.05 eV on a centre and 1 point on a share nine times in ten, but another choice of orbitals often changes a share by 10 to 60% of itself, and typically moves a centre by 0.1 eV, or by 0.3 for an early metal's d and 0.7 for a metal's p."}, "notes": ["Our DFT code projects the states on free atoms' orbitals, made orthogonal by Löwdin's method, and our own script averages over energy, so counts and shares are approximate.", "A shell's centre is the mean energy of the middle 80% of its filled states, over all its element's atoms, and its marks are the means around their 10% and 90% points. Its count includes its share of the bonds, so a formally empty shell has one too.", "Energies are from the Fermi level, and states are counted down to −12 eV, or −17 for As 4s and As 4p. A shell may have gaps between its marks, so its centre is a mean and needn't be a level. Weight in a distant band can pull a mark far out, and the centre too.", "Densities of states are of both spins, and are converged to about 5%, except beside narrow peaks and in dips. Those at the Fermi level are averaged over about 0.1 eV, so beside a steep edge they take in its tail.", "The rest of the states lies in shells that aren't named, such as most elements' outer s, or in no orbital, as between the atoms. Most metals' empty p shells aren't projected on, so their neighbours' counts and shares take in part of that weight.", "The empty d shell of Sr is projected on for the shares, and not for the counts.", "The d shell of Sr is wide enough to take in part of the neighbours' states, so its weight at the Fermi level can be too high."], "structure": {"cell": {"a": 11.469, "b": 4.086, "c": 11.033, "beta": 108.99}, "sites": [["Sr", "4i", 0.0866, 0, 0.4007], ["Sr", "4i", 0.3079, 0, 0.8641], ["Ni", "4i", 0.4268, 0, 0.1811], ["As", "4i", 0.043, 0, 0.9033], ["As", "4i", 0.3472, 0, 0.3487]], "relaxed_in": "r²SCAN", "starting_structure": "a calculated one from the Alexandria database"}, "values": {"filled_shells": {"Ni 3d": {"electrons_per_atom": 9.0, "centre_eV": -1.5, "lower_mark_eV": -2.9, "upper_mark_eV": -0.5}, "As 4s": {"electrons_per_atom": 1.7, "centre_eV": -10.48, "lower_mark_eV": -12.1, "upper_mark_eV": -8.3}, "As 4p": {"electrons_per_atom": 4.4, "centre_eV": -2.46, "lower_mark_eV": -4.4, "upper_mark_eV": -0.6}}, "states_at_the_fermi_level_per_eV_per_atom": 0.5, "mean_states_per_eV_per_atom_in_ranges_from_the_fermi_level": {"−1.5 to 0 eV": 1.2, "−0.3 to 0 eV": 0.67, "0 to 0.3 eV": 0.31, "0 to 1.5 eV": 0.28}, "shares_at_the_fermi_level_percent": {"Ni 3d": 44, "As 4p": 35, "Sr 4d": 16, "As 4s": 1, "the rest": 4}, "states_at_the_fermi_level_per_eV_per_atom_of_its_element": {"Sr 4d": 0.21, "Ni 3d": 1.1, "As 4s": 0.011, "As 4p": 0.43}}, "ground_state": {"method": "r²SCAN", "program": "our DFT code", "energy_above_hull_meV_per_atom": 54, "magnetic_order": "none"}, "notes_on_the_results": {"notes": ["Within 1.5 eV of the Fermi level the density of states, per eV and atom and averaged over about 0.1 eV, is highest (2.40) at −1.35 eV. It stays above half of that from −1.53 to −0.98 eV, which reaches beyond those 1.5 eV. Within 1.5 eV of the Fermi level it is lowest (0.12) at +0.75 eV."]}, "run_times": {"this_property": ["Our DFT code, r²SCAN single point with density of states, 2 runs (10 atoms, 10×10×10 k-mesh, 18×18×18 k-mesh for the density of states): 3.2 to 3.7 min each on 16 vCPUs (AMD EPYC).", "Of these, the runs added for the analysis of the shells (methods run: r²SCAN) used 51 vCPU-minutes.", "Of these, the runs added for the analysis of the Fermi level (methods run: r²SCAN) used 60 vCPU-minutes.", "A calculation may also rest on runs that weren't added for it."]}}